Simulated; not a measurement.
{"formula": "K2SiS3", "space_group": "P-1", "property": "refractive index and optical absorption", "method": {"name": "r²SCAN+rVV10 by independent particles, moved to HSE06's gap, without excitons, local fields, phonons or spin–orbit coupling", "program": "dft", "known_error": "In our tests on 54 crystals with direct gaps over 1.2 eV, it missed the refractive index measured below the gap by 3% on average, while Abbe numbers were about a quarter too high, and absorption near the edge was often only half the measured."}, "notes": ["The onsets share the error of HSE06's gap. In our tests on 150 semiconductors to which it gave 1 to 4 eV, HSE06 missed the measured gap by 0.3 eV on average, and was up to about 1 eV too narrow in ionic ones.", "Coordinates of k are in the reciprocal axes of the conventional cell.", "The remaining notes are on the crystal's structure and ground state.", "The gap in r²SCAN+rVV10 is typically 20 to 30% too narrow, by our tests."], "structure": {"cell": {"a": 6.595, "b": 7.096, "c": 8.107, "alpha": 73.75, "beta": 69.21, "gamma": 65.06}, "sites": [["K", "2i", 0.085, 0.2018, 0.1339], ["K", "2i", 0.3345, 0.5603, 0.3093], ["Si", "2i", 0.3712, 0.0562, 0.6827], ["S", "2i", 0.1788, 0.3669, 0.7209], ["S", "2i", 0.2771, 0.9704, 0.486], ["S", "2i", 0.3794, 0.8271, 0.907]], "relaxed_in": "r²SCAN+rVV10", "starting_structure": "a guess, made by putting other elements into another crystal's structure, and relaxing or resizing it with learned potentials"}, "values": {"refractive_index_at_long_wavelengths": 1.91, "electronic_permittivity": 3.66, "refractive_index_at_589_nm": 1.96, "refractive_index_at_589_nm_by_polarisation": {"at 6° from a": 1.9, "at 45° from b": 1.99, "at 47° from c": 2.0}, "birefringence_at_long_wavelengths": 0.088, "birefringence_at_589_nm": 0.102, "abbe_number": 25, "onset_of_direct_absorption_at_1_per_μm_eV": 4.45, "onset_above_band_gap_eV": 0.52, "onset_of_direct_absorption_at_10_per_μm_eV": 5.01, "direct_absorption_at_589_nm_per_μm": 0, "efficiency_of_an_ideal_solar_cell_0.5_μm_thick_by_direct_absorption_percent": 0.0}, "ground_state": {"method": "r²SCAN+rVV10", "program": "dft", "energy_above_hull_meV_per_atom": 0, "magnetic_order": "none"}, "notes_on_the_results": {"notes": ["Every transition is moved up by 0.71 eV, which makes the least direct gap 4.02 eV, as in HSE06. The band gap in HSE06 is 3.93 eV, and without phonons nothing is absorbed between the two.", "The transition across r²SCAN+rVV10's least direct gap, at a point near k = (0, 0.44, 0.04), is weak: its Kane energy 2|p|²/m is 0.02 eV, as a mean over polarisations. The first transition at that point whose mean Kane energy is 1 eV or more lies 1.17 eV higher.", "Direct absorption that is under 1 per μm, but can still matter in a thick piece, begins at the least direct gap of 4.02 eV.", "Some polarisation reaches 1 per μm at 4.33 eV, and at 4.71 eV all of them do, a spread of 0.38 eV. The first polarisation lies at 53° from c and the last at 53° from a, 80° apart.", "Up to 11 eV, the mean ε₂, smoothed by 0.1 eV, has peaks of 2.7 at 5.6 eV and 7.9 at 8.8 eV."]}, "run_times": {"this_property": ["HSE06 single point with band energies (12 atoms, 18 k-points, bands at 7 k-points): 13 s on 16 vCPUs (Intel Xeon).", "r²SCAN+rVV10 single point with independent-particle optics (12 atoms, 60 k-points, 98 bands, k·p interpolation between the k-points): 67 s on 16 vCPUs (Intel Xeon).", "r²SCAN+rVV10 single point with independent-particle optics (12 atoms, 60 k-points, 1 k-point for the optics, 26 empty bands): 15 s on 16 vCPUs (Intel Xeon).", "Together these used 25 vCPU-minutes."]}}